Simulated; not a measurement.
{"formula": "KBa2InI6", "space_group": "R3", "property": "Bader charges", "method": {"name": "r²SCAN+rVV10, with Bader's analysis of the density", "program": "our DFT code", "known_error": "In our tests on over 100 crystals, our DFT code's and VASP's mean charges of an element differed by 0.01 e in the median, and by about 0.3 e at most, in perchlorates, where our DFT code's match a calculation with all the electrons."}, "notes": ["A Bader charge is not an oxidation state: in a salt it's usually smaller, and in an alloy it also counts how the atoms share the space.", "Our own script averages the atoms' charges, and gives any maximum of the density on a bond between two like atoms of a non-metal or metalloid to those atoms.", "The values leave out spin–orbit coupling.", "The remaining notes are on the crystal's structure and ground state.", "The gap of a halide in r²SCAN+rVV10 is typically 25 to 35% too narrow, by our tests."], "values": {"mean_charges_e": {"K": 0.83, "Ba": 1.52, "In": 0.65, "I": -0.75}, "mean_basin_volumes_Å3": {"K": 23.0, "Ba": 30.1, "In": 33.3, "I": 59.1}}, "structure": {"cell": {"a": 8.84, "c": 22.292}, "sites": [["K", "3a", 0, 0, 0], ["Ba", "3a", 0, 0, 0.2078], ["Ba", "3a", 0, 0, 0.7072], ["In", "3a", 0, 0, 0.5011], ["I", "9b", 0.0412, 0.6753, 0.7734], ["I", "9b", 0.0407, 0.3708, 0.2708]], "relaxed_in": "r²SCAN+rVV10", "starting_structure": "a calculated one from the Alexandria database"}, "ground_state": {"method": "r²SCAN+rVV10", "program": "our DFT code", "energy_above_hull_meV_per_atom": 91, "magnetic_order": "none"}, "notes_on_the_results": {"notes": ["The basins leave out 6% of the cell, where the density is under 0.001 electrons per bohr³."]}, "run_times": {"this_property": ["Our DFT code, r²SCAN+rVV10 single point with Bader charges (10 atoms, 98 k-points): 75 s on 4 vCPUs (Intel Xeon)."]}}